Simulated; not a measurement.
{"formula": "Nb2MoO8", "space_group": "P1", "property": "Seebeck coefficient against doping and temperature", "of": {"carriers": "holes"}, "method": {"name": "Boltzmann equation at a constant relaxation time, on r²SCAN's bands with spin–orbit coupling", "program": "The DFT code and BoltzTraP2 26.3.1", "known_error": "In our only tests with gaps over 1 eV in r²SCAN, on three oxides and TiCoSb, whose gaps reach 2.2 eV, it fell short of all 14 measured coefficients, typically by a third. Our checks add no k-points between the lines that a note describes, so a value can occasionally be off by several times what they show, above all where many bands cross near an edge, as in a supercell."}, "notes": ["Each mass is that of one parabolic band with as many holes and the same conductivity or Seebeck coefficient.", "While one sign of carrier conducts, the coefficient depends on how the relaxation time changes with energy, and not on its length. The second set of values has scattering in proportion to the density of states, which in doped crystals missed measurements by more, nearly always falling short, and sometimes had the wrong sign.", "Doping only moves the Fermi level in the static crystal's bands, which is crude at 10²¹ per cm³. Phonon drag and polarons are left out, and whether the crystal can be so doped or so heated isn't calculated.", "The remaining notes are on the crystal's structure and ground state.", "The gap in r²SCAN is typically 20 to 30% too narrow, by our tests."], "caution": "Some of these results are doubtful; see the notes after them.", "structure": {"cell": {"a": 3.855, "b": 3.982, "c": 10.274, "alpha": 89.59, "beta": 79.19, "gamma": 89.85}, "sites": [["Nb", "1a", 0, 0, 0], ["Nb", "1a", 0.3686, 0.1323, 0.2625], ["Mo", "1a", 0.2764, 0.1532, 0.6317], ["O", "1a", 0.1059, 0.0658, 0.8135], ["O", "1a", 0.238, 0.5828, 0.6315], ["O", "1a", 0.2877, 0.0742, 0.4492], ["O", "1a", 0.3681, 0.5784, 0.2603], ["O", "1a", 0.4761, 0.0607, 0.0486], ["O", "1a", 0.7226, 0.0939, 0.6315], ["O", "1a", 0.8936, 0.072, 0.2135], ["O", "1a", 0.9983, 0.5542, 0.0014]], "relaxed_in": "r²SCAN", "starting_structure": "a calculated one from the Alexandria database"}, "values": {"net_doping_per_cm3": [1e+18, 1e+19, 1e+20, 1e+21], "seebeck_coefficient_microvolt_per_K": {"300 K": [664, 466, 270, 96], "600 K": [744, 545, 348, 159], "900 K": [788, 590, 392, 199]}, "seebeck_coefficient_with_scattering_by_density_of_states_microvolt_per_K": {"300 K": [624, 426, 234, 72], "600 K": [708, 510, 313, 130], "900 K": [755, 557, 359, 170]}, "seebeck_coefficient_by_axis_microvolt_per_K": {"best conducting": {"300 K": [665, 467, 272, 100], "600 K": [750, 552, 355, 167], "900 K": [796, 598, 400, 206]}, "second": {"300 K": [662, 464, 268, 84], "600 K": [725, 527, 329, 133], "900 K": [762, 564, 365, 170]}, "third": {"300 K": [646, 448, 256, 89], "600 K": [734, 536, 339, 156], "900 K": [799, 601, 404, 220]}}, "conductivity_over_relaxation_time_1e18_per_ohm_m_s": {"300 K": [0.012, 0.12, 1.2, 12], "600 K": [0.011, 0.11, 1.1, 11], "900 K": [0.011, 0.11, 1.1, 10]}, "conductivity_over_relaxation_time_by_axis_1e18_per_ohm_m_s": {"best conducting": {"300 K": [0.025, 0.25, 2.5, 25], "600 K": [0.025, 0.25, 2.5, 24], "900 K": [0.024, 0.24, 2.4, 23]}, "second": {"300 K": [0.0099, 0.099, 0.98, 9.1], "600 K": [0.0086, 0.086, 0.85, 7.6], "900 K": [0.0072, 0.072, 0.71, 6.4]}, "third": {"300 K": [0.001, 0.01, 0.098, 0.84], "600 K": [0.00085, 0.0085, 0.084, 0.76], "900 K": [0.00079, 0.0079, 0.079, 0.76]}}, "fermi_level_below_the_valence_band_top_eV": {"300 K": [-0.14, -0.08, -0.01, 0.09], "600 K": [-0.32, -0.21, -0.08, 0.07], "900 K": [-0.53, -0.35, -0.17, 0.03]}, "conductivity_mass_in_electron_masses": {"300 K": [2.3, 2.3, 2.3, 2.4], "600 K": [2.5, 2.5, 2.5, 2.6], "900 K": [2.7, 2.7, 2.7, 2.8]}, "seebeck_mass_in_electron_masses": {"300 K": [3.7, 3.7, 3.7, 3.4], "600 K": [3.5, 3.5, 3.5, 3.3], "900 K": [3.3, 3.3, 3.3, 3.2]}, "highest_power_factor_over_relaxation_time_1e10_W_per_m_K2_s": {"300 K": 12, "600 K": 27, "900 K": 40}, "doping_at_that_power_factor_per_cm3": {"300 K": 4e+20, "600 K": 1e+21, "900 K": 1e+21}, "seebeck_coefficient_at_that_power_factor_microvolt_per_K": {"300 K": 152, "600 K": 159, "900 K": 199}, "gap_of_these_bands_eV": 2.33}, "ground_state": {"method": "r²SCAN", "program": "dft", "energy_above_hull_meV_per_atom": 14, "magnetic_order": "none"}, "notes_on_the_results": {"notes": ["The bands have a gap of 2.33 eV, against a gap of 2.33 eV without spin–orbit coupling.", "Within 0.3 eV of their top, the valence bands have maxima at the zone-boundary point k = (0.5, 0.5, 0) (one valley) and at the zone-boundary point k = (0.5, 0.5, 0.5) (one valley, 0.03 eV lower). Here k is in the reciprocal axes of the conventional cell. Valleys with a barrier of under 15 meV between them count as one. Where two bands cross, the interpolation can make the crossing look like a valley.", "The sums count the calculated bands' states within 1.2 eV of the band edges, with BoltzTraP2's limit on the Fermi function's argument (fd._FD_XMAX) set to 60. For the second set, our script finds the mean squared velocity at each energy in bins of 0.005 meV, on up to eight randomly shifted k-meshes.", "BoltzTraP2 interpolated the bands from 1,041 k-points that symmetry leaves distinct, and misses further points near the edges by about 1 meV. The crystal's lattice planes lie up to 10.1 Å apart, so each k-point near a band edge was put on a line of 12 across the zone, at right angles to those planes. As a check, the sums were repeated with lines of half as many, and with a Fourier series that is smoother from one line to the next, each time with other random shifts. That changes the given tables of Seebeck coefficients and conductivities by 5% or less, with a coefficient's size taken as at least 86 μV/K and at most 500.", "The values without an axis are for grains of all orientations side by side. In so low a symmetry the axes are the conductivity's principal ones, which are found anew at each doping and temperature. It can conduct under 5% as well along the third as it does at best, so the coefficient there is of little use.", "The highest power factor is sought among the dopings of 10¹⁷ to 10²¹ per cm³ that give the coefficient the carriers' own sign, and leave the Fermi level within 0.5 eV of the gap. At 600 and 900 K it is still rising at one of those limits."]}, "run_times": {"this_property": ["r²SCAN+SOC single point with band energies, 6 runs (11 atoms, 60 k-points): from 14 s (bands at 7 k-points) to 91 s (bands at 218 k-points) on 16 vCPUs, summing to 6.0 min.", "BoltzTraP2, band interpolation and Boltzmann transport, 3 runs (11 atoms, 22 bands): from 41 s (543 irreducible k-points) to 47 s (1,041 irreducible k-points) on 4 vCPUs (AMD EPYC), summing to 2.2 min.", "BoltzTraP2, band interpolation and search for valleys (11 atoms, 22 bands, 395 irreducible k-points): 6 s on 4 vCPUs (AMD EPYC).", "Together these used 1.8 vCPU-hours."]}}